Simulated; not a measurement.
{"formula": "Rb2Pb3Br8", "space_group": "C2/m", "property": "relaxed structure and formation energy", "method": {"name": "r²SCAN+rVV10", "program": "dft"}, "notes": ["A learned potential took the relaxation's first steps, and DFT finished it. No distortion of lower symmetry was looked for, except any that an order of spins or orbitals brings, so the crystal may be unstable against one.", "The values with spin–orbit coupling rest on a further run, with no atom moved. All the others leave it out. In our tests on four compounds of Pb, formation energies lay 0.12 eV per atom below measured enthalpies on average without the coupling, and 0.03 below with it.", "The hull is built from a list of measured and predicted phases of these elements, in the same method. Most of those were relaxed by a learned potential and then loosely by DFT, which in a few left the potential's cell as it was.", "Without spin–orbit coupling, which lowers free atoms of Tl, Pb, Bi and Po, the cohesive energy is too high.", "A label such as Pb1 counts that element's sites, in the structure's order.", "The formation energy is relative to bcc Rb, fcc Pb and solid Br₂.", "Our list of phases has no other structure of this formula, so none was compared.", "Without spin–orbit coupling, the gap in r²SCAN+rVV10 of a halide of Tl or Pb is typically about 10% too narrow.", "With spin–orbit coupling a gap in r²SCAN+rVV10 is usually too narrow, so it needn't be nearer the real one than the gap without."], "structure": {"cell": {"a": 16.451, "b": 8.817, "c": 7.657, "beta": 108.3}, "sites": [["Rb", "4i", 0.2642, 0, 0.8314], ["Pb", "2a", 0, 0, 0], ["Pb", "4h", 0, 0.259, 0.5], ["Br", "4i", 0.1108, 0, 0.403], ["Br", "4i", 0.3827, 0, 0.542], ["Br", "8j", 0.1095, 0.236, 0.898]], "relaxed_in": "r²SCAN+rVV10", "before_relaxation": {"source": "a calculated one from the Open Quantum Materials Database", "space_group": "C2/m", "cell": {"a": 16.666, "b": 9.054, "c": 7.772, "beta": 108.8}, "sites": [["Rb", "4i", 0.2684, 0, 0.836], ["Pb", "2a", 0, 0, 0], ["Pb", "4h", 0, 0.2589, 0.5], ["Br", "4i", 0.1079, 0, 0.4057], ["Br", "4i", 0.3857, 0, 0.5443], ["Br", "8j", 0.1102, 0.2298, 0.897]]}}, "values": {"formation_energy_eV_per_atom": -1.318, "energy_above_hull_meV_per_atom": 57, "cohesive_energy_eV_per_atom": 3.07, "band_gap_eV": 3.39, "gap_is_direct": false, "least_direct_gap_eV": 3.47, "density_g_per_cm3": 4.51, "volume_Å3_per_atom": 40.56, "magnetic_order": "none", "formation_energy_with_spin_orbit_eV_per_atom": -1.252, "band_gap_with_spin_orbit_eV": 2.9, "least_direct_gap_with_spin_orbit_eV": 2.97, "dimensions_of_bonding": 3, "is_polar": false, "nearest_neighbours_Å": {"Pb–Br": 2.95, "Rb–Br": 3.37}, "neighbours": {"Rb": "6 Br (2 at 3.37, 1 at 3.38 and 3 at 3.45 Å) [RbBr₆ trigonal prism]", "Pb1": "6 Br (4 at 3.01 and 2 at 3.05 Å) [PbBr₆ octahedron]", "Pb2": "6 Br (2 at 2.95, 2 at 3.02 and 2 at 3.15 Å) [PbBr₆ octahedron, angles 85 to 98°]", "Br1": "3 Pb (1 at 3.05 and 2 at 3.15 Å) and 1 Rb at 3.45 Å", "Br2": "2 Pb at 2.95 Å (92° apart) and 1 Rb at 3.38 Å", "Br3": "2 Pb at 3.01 and 3.02 Å (95° apart) and 2 Rb at 3.37 and 3.45 Å"}, "lowest_mixture_of_other_formulas": [{"formula": "RbPb2Br5", "space_group": "I4/mcm", "share_of_atoms": 0.879, "formation_energy_eV_per_atom": -1.324, "structure_is_from": "the Materials Project"}, {"formula": "Rb4PbBr6", "space_group": "R-3c", "share_of_atoms": 0.121, "formation_energy_eV_per_atom": -1.75, "structure_is_from": "the Materials Project"}], "energy_above_that_mixture_meV_per_atom": 57}, "notes_on_the_results": {"notes": ["Through its 6 Br, each Pb shares edges with 4 Pb. That count leaves out Rb.", "No moments survive from a start with parallel spins.", "The band gap is indirect, from a point near k = (0, 0.49, 0) to the zone-boundary point k = (1, 0, 0). The least direct gap lies at the zone-boundary point k = (1, 0, 0). Here k is in the reciprocal axes of the conventional cell."], "on_the_method": {"known_error": "On compounds with a large volume per atom in our tests, it missed measured formation enthalpies by 0.06 eV per atom and volumes by 1.7% on average. Its competing phases and elements may have used any of our builds. Put on one zero, their energies agreed within 0.13 meV per atom in nine of ten, but about one magnetic run in fifty ended in another state."}}, "run_times": {"relaxation_and_ground_state": ["The learned potential PET-MAD, first guess at the structure, which DFT may not use (13 atoms): 11 s on 4 vCPUs (AMD EPYC).", "r²SCAN+rVV10 single point (13 atoms, 24 k-points, spin-polarised): 10 s on 16 vCPUs (Intel Xeon).", "r²SCAN+rVV10 single point (13 atoms, 16 k-points): 13 s on 4 vCPUs (Intel Xeon).", "r²SCAN+rVV10 relaxation, 2 runs (13 atoms): 17 s (80 k-points, 2 steps) and 25 s (24 k-points, 7 steps) on 16 vCPUs (Intel Xeon).", "r²SCAN+rVV10 single point with band energies, 3 runs (13 atoms, 24 k-points): from 7 s (bands at 64 k-points) to 9 s (bands at 26 k-points) on 16 vCPUs, summing to 24 s.", "r²SCAN+rVV10+SOC single point with band energies, 2 runs (13 atoms, 16 k-points): 14 s (bands at 10 k-points) and 25 s (with a search for the band edges over many further k-points) on 16 vCPUs (Intel Xeon).", "Together these used 32 vCPU-minutes."]}}